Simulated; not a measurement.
{"formula": "Li2ScInCl6", "space_group": "R-3", "property": "band gap", "method": {"name": "HSE06, without phonons or spin–orbit coupling, but for the values that name the coupling", "program": "dft", "known_error": "In our tests on 31 oxides and halides of Zn, Cd, Ga, In, Ge, Sn or Sb, HSE06's gap was nearly always narrower than the measured one, by 0.55 eV on average."}, "notes": ["Coordinates of k are in the reciprocal axes of the conventional cell."], "structure": {"cell": {"a": 6.329, "c": 22.279}, "sites": [["Li", "6c", 0, 0, 0.3295], ["Sc", "3a", 0, 0, 0], ["In", "3b", 0, 0, 0.5], ["Cl", "18f", -0.0017, 0.3243, 0.0628]], "relaxed_in": "r²SCAN+rVV10", "starting_structure": "a calculated one from the Alexandria database"}, "values": {"band_gap_eV": 3.93, "gap_type": "indirect", "valence_top_at": "zone-boundary point k = (0, 0, 1.5)", "conduction_bottom_at": "zone-boundary point k = (0.5, 0, 0.5)", "least_direct_gap_eV": 4.22, "least_direct_gap_at": "zone-boundary point k = (0.5, 0, 0.5)", "band_gap_with_spin_orbit_eV": 3.92}, "ground_state": {"method": "r²SCAN+rVV10", "program": "dft", "energy_above_hull_meV_per_atom": 24, "band_gap_eV": 3.06, "magnetic_order": "none"}, "notes_on_the_results": {"notes": ["The gap with spin–orbit coupling is HSE06's, less the 0.01 eV that the coupling takes from the gap in r²SCAN on this structure."]}, "run_times": {"this_property": ["HSE06 single point with band energies (10 atoms, 25 k-points, bands at 3 k-points): 10 s on 16 vCPUs (Intel Xeon).", "r²SCAN single point, 2 runs (10 atoms): 7 s (49 k-points) and 10 s (196 k-points) on 4 vCPUs (Intel Xeon).", "r²SCAN single point with band energies, 2 runs (10 atoms, 49 k-points): 5 s (bands at 33 k-points) and 12 s (bands at 64 k-points) on 4 vCPUs.", "r²SCAN+SOC single point with band energies (10 atoms, 49 k-points, with a search for the band edges over many further k-points): 9 s on 16 vCPUs (Intel Xeon).", "Together these used 7.3 vCPU-minutes.", "Of these, the runs added for a study of the band edges with spin–orbit coupling (methods run: r²SCAN, r²SCAN+SOC) used 4.7 vCPU-minutes.", "A calculation may also rest on runs that weren't added for it."]}}